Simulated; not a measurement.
{"formula": "BaZrWO6", "space_group": "P-31c", "property": "electronic permittivity and Born charges", "method": {"name": "HSE06 perturbation theory, with the ions held, on the structure from r²SCAN", "program": "dft", "known_error": "In our tests of HSE06 on 19 crystals without moments, the electronic permittivity was typically 2% from the measured one, and at worst 35% too low."}, "notes": ["The indices and the reflectance, at normal incidence, hold well below the gap and above the vibrations, and the polarisability is by Clausius and Mossotti's relation. A single permittivity is a mean over directions, and the single index and the reflectance follow from the mean electronic permittivity. The principal indices are listed lowest first, and the birefringence is their spread.", "Tensors have x along a and y in the plane of a and b, and a Born tensor is that of the atom at its site's listed position, with a row for each direction of the field.", "The structure's stability wasn't tested in HSE06.", "The values leave out spin–orbit coupling.", "The remaining notes are on the crystal's structure and ground state.", "In a wide-gap oxide of Ti, V, Nb, Ta, Mo or W, the gap in r²SCAN is typically 0 to 15% below the measured edge of absorption, by our tests."], "values": {"electronic_permittivity": 3.62, "refractive_index": 1.9, "principal_refractive_indices": [1.75, 1.976, 1.976], "birefringence": 0.226, "reflectance_below_the_gap": 0.097, "electronic_polarisability_Å3_per_formula_unit": 15.9, "electronic_permittivity_tensor": [[3.9, 0, 0], [0, 3.9, 0], [0, 0, 3.06]], "born_charges_e": [{"site": "Ba", "mean": 2.94, "tensor": [[2.66, -0.15, 0], [0.15, 2.66, 0], [0, 0, 3.5]]}, {"site": "Zr", "mean": 4.79, "tensor": [[6.04, 0, 0], [0, 6.04, 0], [0, 0, 2.3]]}, {"site": "W", "mean": 6.72, "tensor": [[7.68, 0, 0], [0, 7.68, 0], [0, 0, 4.8]]}, {"site": "O", "mean": -2.41, "tensor": [[-3.07, -1.1, -0.04], [-1.09, -2.39, -0.89], [-0.05, -0.78, -1.77]]}]}, "structure": {"cell": {"a": 5.416, "c": 11.268}, "sites": [["Ba", "2b", 0, 0, 0], ["Zr", "2c", "1/3", "2/3", 0.25], ["W", "2d", "2/3", "1/3", 0.25], ["O", "12i", 0.0226, 0.4018, 0.6517]], "relaxed_in": "r²SCAN", "starting_structure": "a calculated one from the Alexandria database"}, "ground_state": {"method": "r²SCAN", "program": "dft", "energy_above_hull_meV_per_atom": 91, "magnetic_order": "none"}, "run_times": {"this_property": ["HSE06 single point (18 atoms, 12 k-points): 12 s on 16 vCPUs (Intel Xeon).", "HSE06 DFPT permittivity and Born charges with their ground state (18 atoms, 12 k-points, further k-points of its own for the field's response): 92 s on 16 vCPUs (Intel Xeon).", "Together these used 28 vCPU-minutes."]}}